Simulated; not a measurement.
{"material": "amorphous Tb₀.₇Ba₀.₃O₀.₉₈N₀.₂₅ on 4H-SiC", "family": "amorphous insulators on GaN and silicon carbide", "design": {"channel": "4H-SiC", "host": "Tb", "guest": "Ba", "share": 0.3, "nitrogen": 0.2}, "what": "one periodic stack of partly crystallised Tb₀.₇Ba₀.₃O₀.₉₈N₀.₂₅ and 4H-SiC(0001), with two interfaces", "formula": "Ba12Tb28C120H24N12O48Si120", "method": "Quenched from the melt with the learned potential PET-MAD, and partly relaxed in r²SCAN (our DFT code) with the channel's inner planes held. The barriers use this stack's line-up, HSE06 edges for the channel, and dielectric-dependent PBE0 edges for the vibrating glass. The channel is two mirrored halves, whose backs are capped with hydrogen and face each other across a gap.", "check_against_measurements": {"summary": "Barriers for holes were compared with 18 photoemission values from three groups, mostly of simple oxides on GaN. A change of insulator within one group's values was 0.63 eV off, against 1.03 eV for predicting no change, but among the metal oxides alone it was hardly better than predicting no change. Barriers for electrons failed the same check (1.6 eV off, no better than no change), and oxynitrides, the interface's own dipole and the other properties are unchecked.", "properties": {"barrier for holes": {"bar": "missed, with an error in a change of 0.63 eV, where 0.5 was allowed and predicting no change gives 1.03", "least_change_taken_as_resolved": "0.65 eV"}}, "failed": {"barrier for electrons": "an error in a change of 1.63 eV, against a bar of 0.50 and 1.60 for predicting no change"}}, "caveats": ["The learned potential treated Tb as Y. DFT has Tb with its 4f shell in the core, so the edges leave out any 4f levels.", "By our own rule, a cell is partly crystallised if its cations' strongest Bragg peak is over half a perfect crystal's. Glassy ones have 0.15 to 0.4 of it, and some lie between.", "The hybrid's gaps of these glasses can miss those of real films by about 2 eV either way. Silica's is 9.9 eV against a measured 8.9 (Afanas'ev and Stesmans, 2000), and MgO's barriers on GaN are 2.3 eV for holes and 0.1 for electrons, against a measured 1.2 and 2.8 (Supardan and colleagues, 2019)."], "caution": "Some of these results are doubtful; see the notes after them.", "quench_ps": 13.8, "partly_crystallised": true, "strongest_bragg_peak_of_the_cations": 0.551, "barriers_ev": {"electrons": -0.214, "holes": 0.249}, "r2scan_gap_at_one_k_point_ev": 0.947, "largest_force_left_ev_angstrom": 0.289, "structure_from_learned_potential": {"lattice_angstrom": [[9.228, 5.328, 0.0], [-9.228, 5.328, 0.0], [0.0, 0.0, 49.925]], "sites_fractional": [["Si", 0.0006, 0.5082, 0.5468], ["Si", 0.1724, 0.842, 0.5529], ["Si", 0.0016, 0.004, 0.55], ["Si", 0.1708, 0.3349, 0.5416], ["Si", 0.3184, 0.652, 0.5528], ["Si", 0.3394, 0.1751, 0.5489], ["Si", 0.5044, 0.5036, 0.5497], ["Si", 0.6657, 0.8333, 0.5507], ["Si", 0.5017, 0.9975, 0.55], ["Si", 0.6641, 0.3283, 0.549], ["Si", 0.8367, 0.6739, 0.5494], ["Si", 0.8354, 0.1679, 0.5504], ["C", 0.1676, 0.6727, 0.5369], ["C", 0.3373, 0.0045, 0.5374], ["C", 0.1679, 0.1671, 0.5356], ["C", 0.3356, 0.5014, 0.5358], ["C", 0.4931, 0.8253, 0.5383], ["C", 0.5038, 0.337, 0.5356], ["C", 0.6698, 0.6705, 0.5363], ["C", 0.8341, 0.0028, 0.537], ["C", 0.6693, 0.1649, 0.5366], ["C", 0.8302, 0.501, 0.5367], ["C", 0.0048, 0.8385, 0.5373], ["C", 0.0019, 0.3367, 0.5371], ["Si", 0.1674, 0.6691, 0.4991], ["Si", 0.334, 0.0003, 0.4994], ["Si", 0.1668, 0.1658, 0.4977], ["Si", 0.3349, 0.5017, 0.4979], ["Si", 0.4979, 0.8311, 0.4998], ["Si", 0.5012, 0.3339, 0.4985], ["Si", 0.6676, 0.6677, 0.4989], ["Si", 0.8326, 0.9998, 0.4992], ["Si", 0.6665, 0.1654, 0.4988], ["Si", 0.8327, 0.5007, 0.4986], ["Si", 0.0009, 0.8342, 0.4993], ["Si", 0.9996, 0.3339, 0.4979], ["C", 0.1667, 0.5, 0.486], ["C", 0.3333, 0.8333, 0.486], ["C", 0.1667, 1.0, 0.486], ["C", 0.3333, 0.3333, 0.486], ["C", 0.5, 0.6667, 0.486], ["C", 0.5, 0.1667, 0.486], ["C", 0.6667, 0.5, 0.486], ["C", 0.8333, 0.8333, 0.486], ["C", 0.6667, 1.0, 0.486], ["C", 0.8333, 0.3333, 0.486], ["C", 0.0, 0.6667, 0.486], ["C", 0.0, 0.1667, 0.486], ["Si", 0.1667, 0.5, 0.448], ["Si", 0.3333, 0.8333, 0.448], ["Si", 0.1667, 1.0, 0.448], ["Si", 0.3333, 0.3333, 0.448], ["Si", 0.5, 0.6667, 0.448], ["Si", 0.5, 0.1667, 0.448], ["Si", 0.6667, 0.5, 0.448], ["Si", 0.8333, 0.8333, 0.448], ["Si", 0.6667, 1.0, 0.448], ["Si", 0.8333, 0.3333, 0.448], ["Si", 0.0, 0.6667, 0.448], ["Si", 0.0, 0.1667, 0.448], ["C", 0.1667, 0.6667, 0.4354], ["C", 0.3333, 0.0, 0.4354], ["C", 0.1667, 0.1667, 0.4354], ["C", 0.3333, 0.5, 0.4354], ["C", 0.5, 0.8333, 0.4354], ["C", 0.5, 0.3333, 0.4354], ["C", 0.6667, 0.6667, 0.4354], ["C", 0.8333, 0.0, 0.4354], ["C", 0.6667, 0.1667, 0.4354], ["C", 0.8333, 0.5, 0.4354], ["C", 0.0, 0.8333, 0.4354], ["C", 0.0, 0.3333, 0.4354], ["Si", 0.1667, 0.6667, 0.3976], ["Si", 0.3333, 0.0, 0.3976], ["Si", 0.1667, 0.1667, 0.3976], ["Si", 0.3333, 0.5, 0.3976], ["Si", 0.5, 0.8333, 0.3976], ["Si", 0.5, 0.3333, 0.3976], ["Si", 0.6667, 0.6667, 0.3976], ["Si", 0.8333, 0.0, 0.3976], ["Si", 0.6667, 0.1667, 0.3976], ["Si", 0.8333, 0.5, 0.3976], ["Si", 0.0, 0.8333, 0.3976], ["Si", 0.0, 0.3333, 0.3976], ["C", 1.0, 0.5, 0.3851], ["C", 0.1667, 0.8333, 0.3851], ["C", 0.0, 0.0, 0.3851], ["C", 0.1667, 0.3333, 0.3851], ["C", 0.3333, 0.6667, 0.3851], ["C", 0.3333, 0.1667, 0.3851], ["C", 0.5, 0.5, 0.3851], ["C", 0.6667, 0.8333, 0.3851], ["C", 0.5, 1.0, 0.3851], ["C", 0.6667, 0.3333, 0.3851], ["C", 0.8333, 0.6667, 0.3851], ["C", 0.8333, 0.1667, 0.3851], ["Si", 1.0, 0.5, 0.3472], ["Si", 0.1667, 0.8333, 0.3472], ["Si", 0.0, 0.0, 0.3472], ["Si", 0.1667, 0.3333, 0.3472], ["Si", 0.3333, 0.6667, 0.3472], ["Si", 0.3333, 0.1667, 0.3472], ["Si", 0.5, 0.5, 0.3472], ["Si", 0.6667, 0.8333, 0.3472], ["Si", 0.5, 1.0, 0.3472], ["Si", 0.6667, 0.3333, 0.3472], ["Si", 0.8333, 0.6667, 0.3472], ["Si", 0.8333, 0.1667, 0.3472], ["C", 0.1667, 0.6667, 0.3345], ["C", 0.3333, 0.0, 0.3345], ["C", 0.1667, 0.1667, 0.3345], ["C", 0.3333, 0.5, 0.3345], ["C", 0.5, 0.8333, 0.3345], ["C", 0.5, 0.3333, 0.3345], ["C", 0.6667, 0.6667, 0.3345], ["C", 0.8333, 0.0, 0.3345], ["C", 0.6667, 0.1667, 0.3345], ["C", 0.8333, 0.5, 0.3345], ["C", 0.0, 0.8333, 0.3345], ["C", 0.0, 0.3333, 0.3345], ["H", 0.1667, 0.6667, 0.3131], ["H", 0.3333, 0.0, 0.3131], ["H", 0.1667, 0.1667, 0.3131], ["H", 0.3333, 0.5, 0.3131], ["H", 0.5, 0.8333, 0.3131], ["H", 0.5, 0.3333, 0.3131], ["H", 0.6667, 0.6667, 0.3131], ["H", 0.8333, 0.0, 0.3131], ["H", 0.6667, 0.1667, 0.3131], ["H", 0.8333, 0.5, 0.3131], ["H", 0.0, 0.8333, 0.3131], ["H", 0.0, 0.3333, 0.3131], ["Si", 0.001, 0.5055, 0.9991], ["Si", 0.1675, 0.8341, 0.9998], ["Si", 0.9931, 0.9989, 0.9983], ["Si", 0.1639, 0.3327, 0.9977], ["Si", 0.3336, 0.6759, 0.9988], ["Si", 0.3311, 0.1665, 0.9985], ["Si", 0.5014, 0.5036, 0.0045], ["Si", 0.6603, 0.8168, 0.9971], ["Si", 0.5016, 0.0029, 0.9975], ["Si", 0.6655, 0.3399, 0.9988], ["Si", 0.8318, 0.6665, 0.0091], ["Si", 0.8341, 0.1729, 0.9991], ["C", 0.1663, 0.6688, 0.0129], ["C", 0.334, 0.0016, 0.0118], ["C", 0.163, 0.1657, 0.0112], ["C", 0.3325, 0.5035, 0.0109], ["C", 0.5029, 0.8361, 0.0113], ["C", 0.497, 0.3339, 0.0126], ["C", 0.6655, 0.6647, 0.0158], ["C", 0.8268, 0.9968, 0.0108], ["C", 0.6655, 0.1714, 0.0114], ["C", 0.8329, 0.5, 0.0134], ["C", 0.9991, 0.8355, 0.0125], ["C", 0.0024, 0.3379, 0.0121], ["Si", 0.1673, 0.6673, 0.0503], ["Si", 0.334, 0.0001, 0.0498], ["Si", 0.1654, 0.1664, 0.0496], ["Si", 0.3324, 0.5004, 0.0503], ["Si", 0.5011, 0.835, 0.0495], ["Si", 0.4992, 0.3326, 0.0508], ["Si", 0.666, 0.6669, 0.0528], ["Si", 0.8316, 0.9997, 0.0493], ["Si", 0.666, 0.1668, 0.0496], ["Si", 0.8334, 0.4986, 0.0514], ["Si", 0.001, 0.835, 0.0512], ["Si", 0.0009, 0.334, 0.0499], ["C", 0.1667, 0.5, 0.0629], ["C", 0.3333, 0.8333, 0.0629], ["C", 0.1667, 1.0, 0.0629], ["C", 0.3333, 0.3333, 0.0629], ["C", 0.5, 0.6667, 0.0629], ["C", 0.5, 0.1667, 0.0629], ["C", 0.6667, 0.5, 0.0629], ["C", 0.8333, 0.8333, 0.0629], ["C", 0.6667, 1.0, 0.0629], ["C", 0.8333, 0.3333, 0.0629], ["C", 0.0, 0.6667, 0.0629], ["C", 0.0, 0.1667, 0.0629], ["Si", 0.1667, 0.5, 0.1009], ["Si", 0.3333, 0.8333, 0.1009], ["Si", 0.1667, 1.0, 0.1009], ["Si", 0.3333, 0.3333, 0.1009], ["Si", 0.5, 0.6667, 0.1009], ["Si", 0.5, 0.1667, 0.1009], ["Si", 0.6667, 0.5, 0.1009], ["Si", 0.8333, 0.8333, 0.1009], ["Si", 0.6667, 1.0, 0.1009], ["Si", 0.8333, 0.3333, 0.1009], ["Si", 0.0, 0.6667, 0.1009], ["Si", 0.0, 0.1667, 0.1009], ["C", 0.1667, 0.6667, 0.1135], ["C", 0.3333, 0.0, 0.1135], ["C", 0.1667, 0.1667, 0.1135], ["C", 0.3333, 0.5, 0.1135], ["C", 0.5, 0.8333, 0.1135], ["C", 0.5, 0.3333, 0.1135], ["C", 0.6667, 0.6667, 0.1135], ["C", 0.8333, 0.0, 0.1135], ["C", 0.6667, 0.1667, 0.1135], ["C", 0.8333, 0.5, 0.1135], ["C", 0.0, 0.8333, 0.1135], ["C", 0.0, 0.3333, 0.1135], ["Si", 0.1667, 0.6667, 0.1513], ["Si", 0.3333, 0.0, 0.1513], ["Si", 0.1667, 0.1667, 0.1513], ["Si", 0.3333, 0.5, 0.1513], ["Si", 0.5, 0.8333, 0.1513], ["Si", 0.5, 0.3333, 0.1513], ["Si", 0.6667, 0.6667, 0.1513], ["Si", 0.8333, 0.0, 0.1513], ["Si", 0.6667, 0.1667, 0.1513], ["Si", 0.8333, 0.5, 0.1513], ["Si", 0.0, 0.8333, 0.1513], ["Si", 0.0, 0.3333, 0.1513], ["C", 1.0, 0.5, 0.1638], ["C", 0.1667, 0.8333, 0.1638], ["C", 0.0, 0.0, 0.1638], ["C", 0.1667, 0.3333, 0.1638], ["C", 0.3333, 0.6667, 0.1638], ["C", 0.3333, 0.1667, 0.1638], ["C", 0.5, 0.5, 0.1638], ["C", 0.6667, 0.8333, 0.1638], ["C", 0.5, 1.0, 0.1638], ["C", 0.6667, 0.3333, 0.1638], ["C", 0.8333, 0.6667, 0.1638], ["C", 0.8333, 0.1667, 0.1638], ["Si", 1.0, 0.5, 0.2017], ["Si", 0.1667, 0.8333, 0.2017], ["Si", 0.0, 0.0, 0.2017], ["Si", 0.1667, 0.3333, 0.2017], ["Si", 0.3333, 0.6667, 0.2017], ["Si", 0.3333, 0.1667, 0.2017], ["Si", 0.5, 0.5, 0.2017], ["Si", 0.6667, 0.8333, 0.2017], ["Si", 0.5, 1.0, 0.2017], ["Si", 0.6667, 0.3333, 0.2017], ["Si", 0.8333, 0.6667, 0.2017], ["Si", 0.8333, 0.1667, 0.2017], ["C", 0.1667, 0.6667, 0.2144], ["C", 0.3333, 0.0, 0.2144], ["C", 0.1667, 0.1667, 0.2144], ["C", 0.3333, 0.5, 0.2144], ["C", 0.5, 0.8333, 0.2144], ["C", 0.5, 0.3333, 0.2144], ["C", 0.6667, 0.6667, 0.2144], ["C", 0.8333, 0.0, 0.2144], ["C", 0.6667, 0.1667, 0.2144], ["C", 0.8333, 0.5, 0.2144], ["C", 0.0, 0.8333, 0.2144], ["C", 0.0, 0.3333, 0.2144], ["H", 0.1667, 0.6667, 0.2358], ["H", 0.3333, 0.0, 0.2358], ["H", 0.1667, 0.1667, 0.2358], ["H", 0.3333, 0.5, 0.2358], ["H", 0.5, 0.8333, 0.2358], ["H", 0.5, 0.3333, 0.2358], ["H", 0.6667, 0.6667, 0.2358], ["H", 0.8333, 0.0, 0.2358], ["H", 0.6667, 0.1667, 0.2358], ["H", 0.8333, 0.5, 0.2358], ["H", 0.0, 0.8333, 0.2358], ["H", 0.0, 0.3333, 0.2358], ["Tb", 0.8785, 0.4681, 0.8166], ["O", 0.1851, 0.7642, 0.6427], ["N", 0.0036, 0.191, 0.9118], ["Tb", 0.591, 0.4196, 0.7785], ["Tb", 0.6626, 0.4904, 0.6051], ["Tb", 0.3578, 0.8137, 0.6114], ["Tb", 0.9665, 0.2881, 0.7617], ["O", 0.0148, 0.0225, 0.582], ["O", 0.4436, 0.9995, 0.9062], ["O", 0.6749, 0.4719, 0.8218], ["O", 0.1542, 0.2256, 0.7527], ["N", 0.5038, 0.6271, 0.7001], ["O", 0.0975, 0.6382, 0.8056], ["O", 0.4977, 0.5648, 0.7901], ["O", 0.1901, 0.5199, 0.7607], ["O", 0.3396, 0.1762, 0.9662], ["Tb", 0.6201, 0.7972, 0.6672], ["Ba", 0.5875, 0.9166, 0.7318], ["O", 0.9864, 0.5171, 0.9673], ["O", 0.3323, 0.6881, 0.9667], ["O", 0.7544, 0.2843, 0.9168], ["Ba", 0.7439, 0.9856, 0.9379], ["N", 0.6462, 0.747, 0.9655], ["Ba", 0.0559, 0.8862, 0.6802], ["O", 0.1341, 0.945, 0.7515], ["Ba", 0.1232, 0.3058, 0.8632], ["Tb", 0.259, 0.0594, 0.6131], ["O", 0.1489, 0.3806, 0.6341], ["Ba", 0.9434, 0.2215, 0.6749], ["N", 0.2681, 0.5996, 0.5858], ["Tb", 0.314, 0.4455, 0.7368], ["O", 0.7554, 0.0225, 0.6381], ["Tb", 0.285, 0.0542, 0.8863], ["O", 0.0533, 0.9536, 0.6333], ["Tb", 0.7205, 0.3269, 0.7236], ["Tb", 0.8462, 0.9167, 0.6123], ["N", 0.5177, 0.4138, 0.644], ["O", 0.6974, 0.2712, 0.6791], ["Tb", 0.9551, 0.987, 0.7436], ["O", 0.6614, 0.3146, 0.5815], ["O", 0.7949, 0.7021, 0.6382], ["Ba", 0.6124, 0.1056, 0.7981], ["O", 0.797, 0.749, 0.7592], ["Tb", 0.5353, 0.2008, 0.9369], ["Tb", 0.4803, 0.0809, 0.6767], ["Ba", 0.7277, 0.1417, 0.8777], ["O", 0.8774, 0.2519, 0.7234], ["O", 0.366, 0.2353, 0.9128], ["Tb", 0.1478, 0.1349, 0.9369], ["O", 0.9836, 0.9825, 0.9658], ["O", 0.8443, 0.6774, 0.5822], ["O", 0.4311, 0.1917, 0.7833], ["O", 0.5149, 0.9983, 0.5826], ["Tb", 0.0017, 0.7177, 0.6171], ["O", 0.2067, 0.3816, 0.6981], ["N", 0.8008, 0.3844, 0.7729], ["O", 0.485, 0.8357, 0.784], ["O", 0.1677, 0.3342, 0.9647], ["Tb", 0.2811, 0.8109, 0.9349], ["O", 0.8589, 0.287, 0.838], ["Tb", 0.2994, 0.6273, 0.7989], ["N", 0.5187, 0.3969, 0.7339], ["Tb", 0.6845, 0.8169, 0.7898], ["Tb", 0.3444, 0.1386, 0.7372], ["O", 0.6781, 0.8456, 0.5827], ["O", 0.8326, 0.5645, 0.7033], ["Tb", 0.5375, 0.5644, 0.8339], ["Ba", 0.2533, 0.6247, 0.6766], ["Tb", 0.9832, 0.3677, 0.9347], ["O", 0.2231, 0.1333, 0.8515], ["O", 0.5001, 0.0081, 0.9644], ["Ba", 0.9098, 0.7079, 0.944], ["Ba", 0.0355, 0.6761, 0.758], ["O", 0.8283, 0.8949, 0.7047], ["Tb", 0.3902, 0.3612, 0.6825], ["O", 0.3146, 0.5168, 0.8353], ["N", 0.835, 0.048, 0.7735], ["Tb", 0.3715, 0.4966, 0.617], ["Tb", 0.7483, 0.4795, 0.6614], ["O", 0.8546, 0.1932, 0.5833], ["O", 0.5275, 0.1096, 0.7264], ["O", 0.1549, 0.8291, 0.9676], ["Tb", 0.6703, 0.1535, 0.6121], ["O", 0.6714, 0.7867, 0.8319], ["N", 0.503, 0.509, 0.5827], ["Tb", 0.03, 0.4113, 0.6032], ["O", 0.1859, 0.5882, 0.9191], ["O", 0.1313, 0.9179, 0.916], ["Ba", 0.3903, 0.5346, 0.9376], ["O", 0.6618, 0.3658, 0.9672], ["O", 0.4986, 0.8912, 0.6843], ["Ba", 0.1839, 0.098, 0.8023], ["O", 0.8459, 0.1916, 0.9671], ["N", 0.3036, 0.1221, 0.6917], ["O", 0.4425, 0.699, 0.6382], ["O", 0.4533, 0.0522, 0.6318], ["N", 0.186, 0.851, 0.5869], ["Tb", 0.6923, 0.64, 0.7209], ["N", 0.8732, 0.4562, 0.6258], ["O", 0.3362, 0.1966, 0.5805]]}, "structure_after_r2scan": {"lattice_angstrom": [[9.228, 5.328, 0.0], [-9.228, 5.328, 0.0], [0.0, 0.0, 49.925]], "sites_fractional": [["Si", 0.0095, 0.5049, 0.5453], ["Si", 0.1722, 0.8355, 0.5523], ["Si", 0.0008, 0.0025, 0.5502], ["Si", 0.1727, 0.342, 0.545], ["Si", 0.3128, 0.6427, 0.5491], ["Si", 0.3354, 0.1725, 0.5502], ["Si", 0.5036, 0.5017, 0.5495], ["Si", 0.6635, 0.8296, 0.5505], ["Si", 0.4984, 0.9944, 0.5498], ["Si", 0.6624, 0.3233, 0.5491], ["Si", 0.8368, 0.6717, 0.5499], ["Si", 0.8324, 0.1638, 0.5494], ["C", 0.1676, 0.6716, 0.535], ["C", 0.3348, 0.0028, 0.5378], ["C", 0.1668, 0.1697, 0.5369], ["C", 0.3384, 0.4991, 0.5342], ["C", 0.491, 0.8223, 0.5382], ["C", 0.502, 0.3335, 0.5362], ["C", 0.6701, 0.6681, 0.5364], ["C", 0.8322, 0.9988, 0.537], ["C", 0.6665, 0.1611, 0.5362], ["C", 0.8345, 0.4984, 0.5384], ["C", 0.0046, 0.836, 0.5377], ["C", 1.0, 0.3326, 0.5362], ["Si", 0.1671, 0.669, 0.4978], ["Si", 0.3334, 0.0006, 0.4995], ["Si", 0.167, 0.1674, 0.4985], ["Si", 0.3352, 0.5001, 0.4974], ["Si", 0.4974, 0.8301, 0.4995], ["Si", 0.5002, 0.3328, 0.4989], ["Si", 0.6677, 0.6674, 0.499], ["Si", 0.8323, 0.999, 0.4992], ["Si", 0.6657, 0.1646, 0.4987], ["Si", 0.8336, 0.5002, 0.4988], ["Si", 0.0009, 0.8341, 0.4995], ["Si", 0.9997, 0.3328, 0.4976], ["C", 0.1667, 0.5, 0.486], ["C", 0.3333, 0.8333, 0.486], ["C", 0.1667, 1.0, 0.486], ["C", 0.3333, 0.3333, 0.486], ["C", 0.5, 0.6667, 0.486], ["C", 0.5, 0.1667, 0.486], ["C", 0.6667, 0.5, 0.486], ["C", 0.8333, 0.8333, 0.486], ["C", 0.6667, 1.0, 0.486], ["C", 0.8333, 0.3333, 0.486], ["C", 0.0, 0.6667, 0.486], ["C", 0.0, 0.1667, 0.486], ["Si", 0.1667, 0.5, 0.448], ["Si", 0.3333, 0.8333, 0.448], ["Si", 0.1667, 1.0, 0.448], ["Si", 0.3333, 0.3333, 0.448], ["Si", 0.5, 0.6667, 0.448], ["Si", 0.5, 0.1667, 0.448], ["Si", 0.6667, 0.5, 0.448], ["Si", 0.8333, 0.8333, 0.448], ["Si", 0.6667, 1.0, 0.448], ["Si", 0.8333, 0.3333, 0.448], ["Si", 0.0, 0.6667, 0.448], ["Si", 0.0, 0.1667, 0.448], ["C", 0.1667, 0.6667, 0.4354], ["C", 0.3333, 0.0, 0.4354], ["C", 0.1667, 0.1667, 0.4354], ["C", 0.3333, 0.5, 0.4354], ["C", 0.5, 0.8333, 0.4354], ["C", 0.5, 0.3333, 0.4354], ["C", 0.6667, 0.6667, 0.4354], ["C", 0.8333, 0.0, 0.4354], ["C", 0.6667, 0.1667, 0.4354], ["C", 0.8333, 0.5, 0.4354], ["C", 0.0, 0.8333, 0.4354], ["C", 0.0, 0.3333, 0.4354], ["Si", 0.1667, 0.6667, 0.3976], ["Si", 0.3333, 0.0, 0.3976], ["Si", 0.1667, 0.1667, 0.3976], ["Si", 0.3333, 0.5, 0.3976], ["Si", 0.5, 0.8333, 0.3976], ["Si", 0.5, 0.3333, 0.3976], ["Si", 0.6667, 0.6667, 0.3976], ["Si", 0.8333, 0.0, 0.3976], ["Si", 0.6667, 0.1667, 0.3976], ["Si", 0.8333, 0.5, 0.3976], ["Si", 0.0, 0.8333, 0.3976], ["Si", 0.0, 0.3333, 0.3976], ["C", 1.0, 0.5, 0.3851], ["C", 0.1667, 0.8333, 0.3851], ["C", 0.0, 0.0, 0.3851], ["C", 0.1667, 0.3333, 0.3851], ["C", 0.3333, 0.6667, 0.3851], ["C", 0.3333, 0.1667, 0.3851], ["C", 0.5, 0.5, 0.3851], ["C", 0.6667, 0.8333, 0.3851], ["C", 0.5, 1.0, 0.3851], ["C", 0.6667, 0.3333, 0.3851], ["C", 0.8333, 0.6667, 0.3851], ["C", 0.8333, 0.1667, 0.3851], ["Si", 1.0, 0.5, 0.3472], ["Si", 0.1667, 0.8333, 0.3472], ["Si", 0.0, 0.0, 0.3472], ["Si", 0.1667, 0.3333, 0.3472], ["Si", 0.3333, 0.6667, 0.3472], ["Si", 0.3333, 0.1667, 0.3472], ["Si", 0.5, 0.5, 0.3472], ["Si", 0.6667, 0.8333, 0.3472], ["Si", 0.5, 1.0, 0.3472], ["Si", 0.6667, 0.3333, 0.3472], ["Si", 0.8333, 0.6667, 0.3472], ["Si", 0.8333, 0.1667, 0.3472], ["C", 0.1667, 0.6667, 0.3345], ["C", 0.3333, 0.0, 0.3345], ["C", 0.1667, 0.1667, 0.3345], ["C", 0.3333, 0.5, 0.3345], ["C", 0.5, 0.8333, 0.3345], ["C", 0.5, 0.3333, 0.3345], ["C", 0.6667, 0.6667, 0.3345], ["C", 0.8333, 0.0, 0.3345], ["C", 0.6667, 0.1667, 0.3345], ["C", 0.8333, 0.5, 0.3345], ["C", 0.0, 0.8333, 0.3345], ["C", 0.0, 0.3333, 0.3345], ["H", 0.1667, 0.6667, 0.3131], ["H", 0.3333, 0.0, 0.3131], ["H", 0.1667, 0.1667, 0.3131], ["H", 0.3333, 0.5, 0.3131], ["H", 0.5, 0.8333, 0.3131], ["H", 0.5, 0.3333, 0.3131], ["H", 0.6667, 0.6667, 0.3131], ["H", 0.8333, 0.0, 0.3131], ["H", 0.6667, 0.1667, 0.3131], ["H", 0.8333, 0.5, 0.3131], ["H", 0.0, 0.8333, 0.3131], ["H", 0.0, 0.3333, 0.3131], ["Si", 0.0008, 0.5004, 0.0001], ["Si", 0.1651, 0.8317, 0.9996], ["Si", 0.9931, 0.9959, 0.9985], ["Si", 0.1657, 0.3319, 0.9977], ["Si", 0.3309, 0.6712, 0.9987], ["Si", 0.3343, 0.1696, 0.9982], ["Si", 0.5158, 0.5256, 0.9995], ["Si", 0.6519, 0.8042, 0.0002], ["Si", 0.5001, 0.0012, 0.9977], ["Si", 0.6647, 0.3405, 0.9988], ["Si", 0.8326, 0.6673, 0.0096], ["Si", 0.8314, 0.1692, 0.9988], ["C", 0.1653, 0.667, 0.0128], ["C", 0.3334, 0.0009, 0.0114], ["C", 0.1636, 0.1643, 0.0109], ["C", 0.3341, 0.5031, 0.0105], ["C", 0.4997, 0.8334, 0.0117], ["C", 0.4992, 0.3414, 0.0111], ["C", 0.6709, 0.6659, 0.0183], ["C", 0.8247, 0.9932, 0.0102], ["C", 0.6649, 0.1704, 0.0112], ["C", 0.8338, 0.5001, 0.0132], ["C", 0.0005, 0.8355, 0.0129], ["C", 0.0008, 0.3327, 0.0121], ["Si", 0.1674, 0.6666, 0.0502], ["Si", 0.334, 0.0001, 0.0496], ["Si", 0.1659, 0.1665, 0.0494], ["Si", 0.333, 0.4996, 0.0494], ["Si", 0.5004, 0.8342, 0.0498], ["Si", 0.4991, 0.3349, 0.0495], ["Si", 0.6663, 0.6663, 0.0539], ["Si", 0.8305, 0.9983, 0.0493], ["Si", 0.6655, 0.1669, 0.0495], ["Si", 0.833, 0.4989, 0.0514], ["Si", 0.001, 0.8347, 0.0513], ["Si", 0.0009, 0.3333, 0.0499], ["C", 0.1667, 0.5, 0.0629], ["C", 0.3333, 0.8333, 0.0629], ["C", 0.1667, 1.0, 0.0629], ["C", 0.3333, 0.3333, 0.0629], ["C", 0.5, 0.6667, 0.0629], ["C", 0.5, 0.1667, 0.0629], ["C", 0.6667, 0.5, 0.0629], ["C", 0.8333, 0.8333, 0.0629], ["C", 0.6667, 1.0, 0.0629], ["C", 0.8333, 0.3333, 0.0629], ["C", 0.0, 0.6667, 0.0629], ["C", 0.0, 0.1667, 0.0629], ["Si", 0.1667, 0.5, 0.1009], ["Si", 0.3333, 0.8333, 0.1009], ["Si", 0.1667, 1.0, 0.1009], ["Si", 0.3333, 0.3333, 0.1009], ["Si", 0.5, 0.6667, 0.1009], ["Si", 0.5, 0.1667, 0.1009], ["Si", 0.6667, 0.5, 0.1009], ["Si", 0.8333, 0.8333, 0.1009], ["Si", 0.6667, 1.0, 0.1009], ["Si", 0.8333, 0.3333, 0.1009], ["Si", 0.0, 0.6667, 0.1009], ["Si", 0.0, 0.1667, 0.1009], ["C", 0.1667, 0.6667, 0.1135], ["C", 0.3333, 0.0, 0.1135], ["C", 0.1667, 0.1667, 0.1135], ["C", 0.3333, 0.5, 0.1135], ["C", 0.5, 0.8333, 0.1135], ["C", 0.5, 0.3333, 0.1135], ["C", 0.6667, 0.6667, 0.1135], ["C", 0.8333, 0.0, 0.1135], ["C", 0.6667, 0.1667, 0.1135], ["C", 0.8333, 0.5, 0.1135], ["C", 0.0, 0.8333, 0.1135], ["C", 0.0, 0.3333, 0.1135], ["Si", 0.1667, 0.6667, 0.1513], ["Si", 0.3333, 0.0, 0.1513], ["Si", 0.1667, 0.1667, 0.1513], ["Si", 0.3333, 0.5, 0.1513], ["Si", 0.5, 0.8333, 0.1513], ["Si", 0.5, 0.3333, 0.1513], ["Si", 0.6667, 0.6667, 0.1513], ["Si", 0.8333, 0.0, 0.1513], ["Si", 0.6667, 0.1667, 0.1513], ["Si", 0.8333, 0.5, 0.1513], ["Si", 0.0, 0.8333, 0.1513], ["Si", 0.0, 0.3333, 0.1513], ["C", 1.0, 0.5, 0.1638], ["C", 0.1667, 0.8333, 0.1638], ["C", 0.0, 0.0, 0.1638], ["C", 0.1667, 0.3333, 0.1638], ["C", 0.3333, 0.6667, 0.1638], ["C", 0.3333, 0.1667, 0.1638], ["C", 0.5, 0.5, 0.1638], ["C", 0.6667, 0.8333, 0.1638], ["C", 0.5, 1.0, 0.1638], ["C", 0.6667, 0.3333, 0.1638], ["C", 0.8333, 0.6667, 0.1638], ["C", 0.8333, 0.1667, 0.1638], ["Si", 1.0, 0.5, 0.2017], ["Si", 0.1667, 0.8333, 0.2017], ["Si", 0.0, 0.0, 0.2017], ["Si", 0.1667, 0.3333, 0.2017], ["Si", 0.3333, 0.6667, 0.2017], ["Si", 0.3333, 0.1667, 0.2017], ["Si", 0.5, 0.5, 0.2017], ["Si", 0.6667, 0.8333, 0.2017], ["Si", 0.5, 1.0, 0.2017], ["Si", 0.6667, 0.3333, 0.2017], ["Si", 0.8333, 0.6667, 0.2017], ["Si", 0.8333, 0.1667, 0.2017], ["C", 0.1667, 0.6667, 0.2144], ["C", 0.3333, 0.0, 0.2144], ["C", 0.1667, 0.1667, 0.2144], ["C", 0.3333, 0.5, 0.2144], ["C", 0.5, 0.8333, 0.2144], ["C", 0.5, 0.3333, 0.2144], ["C", 0.6667, 0.6667, 0.2144], ["C", 0.8333, 0.0, 0.2144], ["C", 0.6667, 0.1667, 0.2144], ["C", 0.8333, 0.5, 0.2144], ["C", 0.0, 0.8333, 0.2144], ["C", 0.0, 0.3333, 0.2144], ["H", 0.1667, 0.6667, 0.2358], ["H", 0.3333, 0.0, 0.2358], ["H", 0.1667, 0.1667, 0.2358], ["H", 0.3333, 0.5, 0.2358], ["H", 0.5, 0.8333, 0.2358], ["H", 0.5, 0.3333, 0.2358], ["H", 0.6667, 0.6667, 0.2358], ["H", 0.8333, 0.0, 0.2358], ["H", 0.6667, 0.1667, 0.2358], ["H", 0.8333, 0.5, 0.2358], ["H", 0.0, 0.8333, 0.2358], ["H", 0.0, 0.3333, 0.2358], ["Tb", 0.8581, 0.3988, 0.8151], ["O", 0.1823, 0.7007, 0.6393], ["N", 0.9827, 0.1591, 0.9124], ["Tb", 0.5652, 0.3316, 0.7782], ["Tb", 0.6569, 0.4784, 0.6053], ["Tb", 0.3627, 0.7729, 0.61], ["Tb", 0.9403, 0.203, 0.7627], ["O", 0.0081, 0.0144, 0.5824], ["O", 0.4582, 0.9962, 0.9066], ["O", 0.6437, 0.3767, 0.8219], ["O", 0.1318, 0.1394, 0.7533], ["N", 0.4964, 0.5381, 0.6951], ["O", 0.0781, 0.5744, 0.8036], ["O", 0.469, 0.4755, 0.7902], ["O", 0.1638, 0.4331, 0.7613], ["O", 0.3404, 0.1727, 0.9656], ["Tb", 0.6027, 0.7054, 0.6648], ["Ba", 0.5851, 0.85, 0.731], ["O", 0.9869, 0.4994, 0.9681], ["O", 0.3328, 0.6871, 0.9665], ["O", 0.7624, 0.3041, 0.9169], ["Ba", 0.7511, 0.9589, 0.9412], ["N", 0.5949, 0.6685, 0.9721], ["Ba", 0.0382, 0.8238, 0.6801], ["O", 0.114, 0.8579, 0.7482], ["Ba", 0.0847, 0.2273, 0.8588], ["Tb", 0.2683, 0.0293, 0.6136], ["O", 0.1266, 0.3301, 0.6367], ["Ba", 0.9266, 0.1564, 0.6752], ["N", 0.2068, 0.535, 0.5788], ["Tb", 0.2871, 0.3553, 0.7382], ["O", 0.7642, 0.0139, 0.6344], ["Tb", 0.2969, 0.0412, 0.8854], ["O", 0.051, 0.9064, 0.6323], ["Tb", 0.6999, 0.2494, 0.7229], ["Tb", 0.841, 0.8895, 0.6111], ["N", 0.4872, 0.3453, 0.6402], ["O", 0.6753, 0.2087, 0.6775], ["Tb", 0.934, 0.9036, 0.7444], ["O", 0.6548, 0.3044, 0.5814], ["O", 0.7738, 0.6579, 0.6403], ["Ba", 0.5984, 0.0267, 0.7994], ["O", 0.7773, 0.6682, 0.7602], ["Tb", 0.5358, 0.1972, 0.9377], ["Tb", 0.4667, 0.0033, 0.6764], ["Ba", 0.7206, 0.1349, 0.8809], ["O", 0.842, 0.1533, 0.7244], ["O", 0.3665, 0.2247, 0.9112], ["Tb", 0.1449, 0.1115, 0.9362], ["O", 0.9759, 0.9726, 0.966], ["O", 0.8411, 0.6739, 0.583], ["O", 0.4099, 0.1031, 0.782], ["O", 0.5055, 0.9884, 0.5823], ["Tb", 0.0027, 0.6886, 0.6164], ["O", 0.1882, 0.3076, 0.6989], ["N", 0.7814, 0.3054, 0.7725], ["O", 0.4694, 0.7561, 0.7839], ["O", 0.162, 0.3255, 0.9645], ["Tb", 0.2823, 0.8106, 0.9358], ["O", 0.8407, 0.2162, 0.836], ["Tb", 0.2754, 0.5536, 0.7983], ["N", 0.4983, 0.3152, 0.7333], ["Tb", 0.6617, 0.7294, 0.7913], ["Tb", 0.3258, 0.0552, 0.7357], ["O", 0.667, 0.8355, 0.5828], ["O", 0.8194, 0.4914, 0.704], ["Tb", 0.4964, 0.4615, 0.8339], ["Ba", 0.2399, 0.5567, 0.6743], ["Tb", 0.9789, 0.349, 0.9349], ["O", 0.2297, 0.0966, 0.8481], ["O", 0.4986, 0.0038, 0.9646], ["Ba", 0.8983, 0.6387, 0.9427], ["Ba", 0.0143, 0.5897, 0.7547], ["O", 0.809, 0.8143, 0.7058], ["Tb", 0.3726, 0.2895, 0.6816], ["O", 0.2793, 0.4404, 0.8347], ["N", 0.8159, 0.9651, 0.7757], ["Tb", 0.3424, 0.4118, 0.6156], ["Tb", 0.7266, 0.4216, 0.6613], ["O", 0.8465, 0.1847, 0.5821], ["O", 0.5102, 0.0305, 0.7245], ["O", 0.1446, 0.8192, 0.9674], ["Tb", 0.664, 0.1335, 0.6125], ["O", 0.6414, 0.6836, 0.8332], ["N", 0.4953, 0.5037, 0.5826], ["Tb", 0.0137, 0.372, 0.6061], ["O", 0.1682, 0.5832, 0.9204], ["O", 0.1427, 0.9124, 0.9155], ["Ba", 0.3648, 0.5179, 0.9358], ["O", 0.6687, 0.3694, 0.9669], ["O", 0.4885, 0.8127, 0.6833], ["Ba", 0.1645, 0.004, 0.8011], ["O", 0.8356, 0.1776, 0.9664], ["N", 0.2873, 0.0455, 0.6902], ["O", 0.4231, 0.6269, 0.6347], ["O", 0.442, 0.9907, 0.6317], ["N", 0.1864, 0.8229, 0.5863], ["Tb", 0.674, 0.5603, 0.7214], ["N", 0.8521, 0.4177, 0.626], ["O", 0.325, 0.1846, 0.5826]]}, "definitions": "The barrier for holes is the channel's valence edge less the insulator's, and that for electrons is the insulator's conduction edge less the channel's. By our own rule, the glass's valence edge passes over one filled level for every 20 anions, which in oxides usually puts it 0.2 to 0.7 eV under the highest, and with nitrogen can put it further. Its conduction edge passes over up to as many empty levels that are spread over fewer than ten atoms.", "notes_on_the_results": {"known_limit": "Against 12 measured cases on GaN and SiC, ten of this method's conduction edges were within about 0.8 eV, as often high as low. MgO's was about 3 eV too low, and that of an oxide of Al and Ti 1.5 eV too high. So a change in the barrier for electrons between insulators was no better than predicting none. Where our DFT code holds a lanthanide's 4f shell in the core, it uses pslibrary's PAW files with an added f projector. That projector was set by agreement with VASP, so a repeat in VASP isn't wholly independent. "}, "run_times": ["r²SCAN and HSE06 on the channel's crystal in our DFT code (8 atoms): 8 s on 16 vCPUs (Intel Xeon).", "melt, quench and vibrations of the glass with PET-MAD, 6 runs (96 atoms): 1,498 to 1,754 s each on 4 vCPUs (AMD EPYC).", "r²SCAN relaxation of the glass in our DFT code, 6 runs (96 atoms): 163 to 958 s each on 16 vCPUs (AMD EPYC, Intel Xeon).", "levels of the glass in our DFT code, once with HSE06 and twice with dielectric-dependent PBE0, 6 runs (96 atoms): 318 to 675 s each on 16 vCPUs (AMD EPYC, Intel Xeon).", "melt and quench of the insulator on the channel with PET-MAD, 10 runs (268 atoms): 740 to 1,811 s each on 16 vCPUs (AMD EPYC, Intel Xeon).", "r²SCAN relaxation of the stack in our DFT code, 10 runs (364 atoms): 273 to 986 s each on 16 vCPUs (AMD EPYC, Intel Xeon)."]}